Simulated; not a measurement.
{"formula": "Fe3SnV2(PO4)6", "space_group": "P1", "property": "Bader charges", "method": {"name": "r²SCAN+U (U = 2.5 eV on Fe and 1 eV on V), with Bader's analysis of the density", "program": "our DFT code", "known_error": "In our tests on over 100 crystals, our DFT code's and VASP's mean charges of an element differed by 0.01 e in the median, and by about 0.3 e at most, in perchlorates, where our DFT code's match a calculation with all the electrons."}, "notes": ["Sites are numbered by element in the order of the structure's list, and are given only where an element's atoms differ by 0.05 e or more.", "A Bader charge is not an oxidation state: in a salt it's usually smaller, and in an alloy it also counts how the atoms share the space.", "Our own script averages the atoms' charges, and gives any maximum of the density on a bond between two like atoms of a non-metal or metalloid to those atoms.", "Electrons between the atoms, as in an electride, count as an atom's unless the density has a maximum there.", "The values leave out spin–orbit coupling.", "The remaining notes are on the crystal's structure and ground state.", "r²SCAN+U can choose the wrong magnetic order, or give one to a crystal that really has none.", "With a U, an order of the d orbitals can distort a crystal far more than it really does."], "caution": "The crystal's structure or ground state is in some doubt; see the notes after the results.", "values": {"mean_charges_e": {"Fe": 2.05, "Sn": 2.75, "V": 1.87, "P": 3.91, "O": -1.5}, "charges_of_unlike_sites_e": {"V1": 1.96, "V2": 1.78}, "mean_basin_volumes_Å3": {"Fe": 7.5, "Sn": 9.5, "V": 10.4, "P": 2.8, "O": 15.2}}, "structure": {"cell": {"a": 8.44, "b": 8.45, "c": 8.48, "alpha": 61.06, "beta": 61.1, "gamma": 61.2}, "sites": [["Fe", "1a", 0, 0, 0], ["Fe", "1a", 0.2087, 0.209, 0.2058], ["Fe", "1a", 0.4993, 0.5013, 0.4999], ["Sn", "1a", 0.7101, 0.7123, 0.71], ["V", "1a", 0.3532, 0.3546, 0.3529], ["V", "1a", 0.8579, 0.8598, 0.8568], ["P", "1a", 0.108, 0.808, 0.3967], ["P", "1a", 0.3056, 0.6027, 0.9042], ["P", "1a", 0.3964, 0.1095, 0.805], ["P", "1a", 0.6019, 0.9051, 0.3041], ["P", "1a", 0.8061, 0.3975, 0.107], ["P", "1a", 0.9045, 0.3072, 0.601], ["O", "1a", 0.0337, 0.8512, 0.2453], ["O", "1a", 0.1045, 0.2953, 0.4448], ["O", "1a", 0.1096, 0.7613, 0.9176], ["O", "1a", 0.1765, 0.9625, 0.3582], ["O", "1a", 0.2456, 0.0346, 0.8459], ["O", "1a", 0.2622, 0.6075, 0.4139], ["O", "1a", 0.2928, 0.4446, 0.1015], ["O", "1a", 0.3559, 0.1773, 0.96], ["O", "1a", 0.3555, 0.5362, 0.7446], ["O", "1a", 0.4128, 0.2656, 0.6058], ["O", "1a", 0.4455, 0.1038, 0.2906], ["O", "1a", 0.4598, 0.6721, 0.8708], ["O", "1a", 0.5342, 0.7466, 0.3509], ["O", "1a", 0.5991, 0.9514, 0.7908], ["O", "1a", 0.6045, 0.4132, 0.2615], ["O", "1a", 0.6706, 0.8683, 0.4595], ["O", "1a", 0.7469, 0.3564, 0.5315], ["O", "1a", 0.7618, 0.9181, 0.1089], ["O", "1a", 0.7923, 0.601, 0.9494], ["O", "1a", 0.8491, 0.2471, 0.0314], ["O", "1a", 0.8679, 0.4609, 0.672], ["O", "1a", 0.9176, 0.1102, 0.7588], ["O", "1a", 0.9487, 0.7942, 0.5986], ["O", "1a", 0.9598, 0.357, 0.1772]], "relaxed_in": "r²SCAN+U (U = 2.5 eV on Fe and 1 eV on V)", "starting_structure": "a calculated one from the Alexandria database"}, "ground_state": {"method": "r²SCAN+U", "program": "our DFT code", "energy_above_hull_meV_per_atom": 53, "magnetic_order": "ferrimagnetic", "kind_of_order_is_decided_in_this_method": false}, "notes_on_the_results": {"notes": ["The remaining notes are on the crystal's structure and ground state.", "The crystal's structure is within 0.1 Å of space group R3.", "The crystal's relaxation began in space group R3 with 36 atoms in the primitive cell, and didn't keep that symmetry.", "The magnetic order is undecided, since the lowest states are too close to rank with confidence.", "The ground state's Fermi level lies about 0.1 eV above a gap of about 0.4 eV, with 1 electron between them for every 36 atoms, and less than 0.1 eV below a gap of about 0.9 eV, with 1 hole between them for every 36 atoms.", "The crystal comes out as a metal with its U, which suits insulators: a U favours moments, and an order of charges or orbitals that would open a gap can be missed."]}, "run_times": {"this_property": ["Our DFT code, r²SCAN+U single point with Bader charges (36 atoms, 6×6×6 k-mesh, spin-polarised): 7.8 min on 16 vCPUs (AMD EPYC)."]}}